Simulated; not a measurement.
{"formula": "VPt8Zn2", "space_group": "C2/m", "property": "orbital make-up of the electronic states", "method": {"name": "r²SCAN, with Löwdin's projections of the states", "program": "our DFT code", "known_error": "In our tests on 61 crystals, our DFT code and VASP agreed within 0.05 eV on a centre and 1 point on a share nine times in ten, but another choice of orbitals often changes a share by 10 to 60% of itself, and typically moves a centre by 0.1 eV, or by 0.3 for an early metal's d and 0.7 for a metal's p."}, "notes": ["Our DFT code projects the states on free atoms' orbitals, made orthogonal by Löwdin's method, and our own script averages over energy, so counts and shares are approximate.", "A shell's centre is the mean energy of the middle 80% of its filled states, over all its element's atoms, and its marks are the means around their 10% and 90% points. Its count includes its share of the bonds, so a formally empty shell has one too.", "In our tests against measurement (in arXiv:1505.05245 and arXiv:2007.11150), r²SCAN put the d states of Zn and Cd 1.6 to 3.2 eV too high.", "Energies are from the Fermi level, and states are counted down to −12 eV, or −17 for V 3d and Zn 3d. A shell may have gaps between its marks, so its centre is a mean and needn't be a level. Weight in a distant band can pull a mark far out, and the centre too.", "Densities of states are of both spins, and are converged to about 5%, except beside narrow peaks and in dips. Those at the Fermi level are averaged over about 0.1 eV, so beside a steep edge they take in its tail.", "The rest of the states lies in shells that aren't named, such as most elements' outer s, or in no orbital, as between the atoms. Most metals' empty p shells aren't projected on, so their neighbours' counts and shares take in part of that weight.", "These states are calculated without spin–orbit coupling, which would split Pt 5d.", "The remaining notes are on the crystal's structure and ground state.", "r²SCAN can give a metal moments that are too large, or that the real one lacks, and can choose the wrong order."], "values": {"filled_shells": {"V 3d": {"electrons_per_atom": 3.7, "centre_eV": -2.27, "lower_mark_eV": -5.6, "upper_mark_eV": -0.3}, "Pt 5d": {"electrons_per_atom": 9.0, "centre_eV": -3.52, "lower_mark_eV": -6.1, "upper_mark_eV": -1.0}, "Zn 3d": {"electrons_per_atom": 10.0, "centre_eV": -7.35, "lower_mark_eV": -7.7, "upper_mark_eV": -6.1}}, "states_at_the_fermi_level_per_eV_per_atom": 0.84, "mean_states_per_eV_per_atom_in_ranges_from_the_fermi_level": {"−1.5 to 0 eV": 0.88, "−0.3 to 0 eV": 0.85, "0 to 0.3 eV": 0.68, "0 to 1.5 eV": 0.57}, "shares_at_the_fermi_level_percent": {"Pt 5d": 73, "V 3d": 15, "the rest": 12}, "states_at_the_fermi_level_per_eV_per_atom_of_its_element": {"V 3d": 1.36, "Pt 5d": 0.85, "Zn 3d": 0.013}}, "structure": {"cell": {"a": 13.959, "b": 3.929, "c": 6.19, "beta": 106.66}, "sites": [["V", "2a", 0, 0, 0], ["Pt", "4i", 0.096, 0, 0.4484], ["Pt", "4i", 0.1802, 0, 0.9216], ["Pt", "4i", 0.3635, 0, 0.8162], ["Pt", "4i", 0.4536, 0, 0.2744], ["Zn", "4i", 0.2761, 0, 0.3609]], "relaxed_in": "r²SCAN", "starting_structure": "a calculated one from the Alexandria database"}, "ground_state": {"method": "r²SCAN", "program": "our DFT code", "energy_above_hull_meV_per_atom": 78, "magnetic_order": "antiferromagnetic"}, "notes_on_the_results": {"notes": ["Within 1.5 eV of the Fermi level the density of states, per eV and atom and averaged over about 0.1 eV, is highest (1.14) at the lower end of that range. Within 1.5 eV of the Fermi level it is lowest (0.41) at the upper end of that range."]}, "run_times": {"this_property": ["Our DFT code, r²SCAN single point with density of states (22 atoms, 6×6×6 k-mesh, 1,100-point k-mesh for the density of states, spin-polarised): 9.3 min on 16 vCPUs (Intel Xeon)."]}}